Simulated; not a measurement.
{"formula": "Ce2RuRh3P4", "space_group": "P-4m2", "property": "orbital make-up of the electronic states", "method": {"name": "r²SCAN, with Löwdin's projections of the states", "program": "our DFT code", "known_error": "In our tests on 61 crystals, our DFT code and VASP agreed within 0.05 eV on a centre and 1 point on a share nine times in ten, but another choice of orbitals often changes a share by 10 to 60% of itself, and typically moves a centre by 0.1 eV, or by 0.3 for an early metal's d and 0.7 for a metal's p."}, "notes": ["Our DFT code projects the states on free atoms' orbitals, made orthogonal by Löwdin's method, and our own script averages over energy, so counts and shares are approximate.", "A shell's centre is the mean energy of the middle 80% of its filled states, over all its element's atoms, and its marks are the means around their 10% and 90% points. Its count includes its share of the bonds, so a formally empty shell has one too.", "Energies are from the Fermi level, and states are counted down to −12 eV, or −17 for Ce 5d and P 3p. A shell may have gaps between its marks, so its centre is a mean and needn't be a level. Weight in a distant band can pull a mark far out, and the centre too.", "Densities of states are of both spins, and are converged to about 5%, except beside narrow peaks and in dips. Those at the Fermi level are averaged over about 0.1 eV, so beside a steep edge they take in its tail.", "The rest of the states lies in shells that aren't named, such as most elements' outer s, or in no orbital, as between the atoms. Most metals' empty p shells aren't projected on, so their neighbours' counts and shares take in part of that weight.", "The d shell of Ce is wide enough to take in part of the neighbours' states, so its weight in the filled states and at the Fermi level can be too high.", "These states are calculated without spin–orbit coupling, which would split Ce 4f.", "The remaining notes are on the crystal's structure and ground state.", "r²SCAN leaves the 4f electron of trivalent Ce at the Fermi level, which can make an insulator a metal. A partly filled 4f shell has several states in r²SCAN, and a calculation can end in one that is up to 0.1 eV per atom above the lowest.", "r²SCAN can give a metal moments that are too large, or that the real one lacks, and can choose the wrong order."], "values": {"filled_shells": {"Ce 5d": {"electrons_per_atom": 2.4, "centre_eV": -3.11, "lower_mark_eV": null, "upper_mark_eV": -0.5}, "Ce 4f": {"electrons_per_atom": 1.1, "centre_eV": -0.66, "lower_mark_eV": -2.8, "upper_mark_eV": -0.1}, "Ru 4d": {"electrons_per_atom": 7.4, "centre_eV": -2.84, "lower_mark_eV": -5.6, "upper_mark_eV": -1.0}, "Rh 4d": {"electrons_per_atom": 8.2, "centre_eV": -3.59, "lower_mark_eV": -6.1, "upper_mark_eV": -1.5}, "P 3p": {"electrons_per_atom": 3.4, "centre_eV": -4.67, "lower_mark_eV": -6.8, "upper_mark_eV": -1.3}}, "states_at_the_fermi_level_per_eV_per_atom": 0.62, "mean_states_per_eV_per_atom_in_ranges_from_the_fermi_level": {"−1.5 to 0 eV": 0.61, "−0.3 to 0 eV": 0.61, "0 to 0.3 eV": 0.54, "0 to 1.5 eV": 1.91}, "shares_at_the_fermi_level_percent": {"Ce 4f": 54, "P 3p": 13, "Rh 4d": 11, "Ce 5d": 10, "Ru 4d": 8, "the rest": 5}, "states_at_the_fermi_level_per_eV_per_atom_of_its_element": {"Ce 5d": 0.31, "Ce 4f": 1.66, "Ru 4d": 0.46, "Rh 4d": 0.23, "P 3p": 0.2}}, "structure": {"cell": {"a": 4.165, "c": 9.444}, "sites": [["Ce", "2g", 0, 0.5, 0.2593], ["Ru", "1a", 0, 0, 0], ["Rh", "1b", 0.5, 0.5, 0], ["Rh", "2g", 0, 0.5, 0.6119], ["P", "1c", 0.5, 0.5, 0.5], ["P", "1d", 0, 0, 0.5], ["P", "2g", 0, 0.5, 0.8665]], "relaxed_in": "r²SCAN", "starting_structure": "a calculated one from the Alexandria database"}, "ground_state": {"method": "r²SCAN", "program": "our DFT code", "energy_above_hull_meV_per_atom": 0, "magnetic_order": "antiferromagnetic"}, "notes_on_the_results": {"notes": ["Part of Ce 5d lies far down, among the s bands, which pull its lower mark down to −9.3 eV, so that isn't given as a value.", "Within 1.5 eV of the Fermi level the density of states, per eV and atom and averaged over about 0.1 eV, is highest (4.27) at +1.20 eV. It stays above half of that from +0.93 to +1.38 eV. Within 1.5 eV of the Fermi level it is lowest (0.40) at −0.65 eV."]}, "run_times": {"this_property": ["Our DFT code, r²SCAN single point with density of states (20 atoms, 288 k-points, 847-point k-mesh for the density of states, spin-polarised): 12 min on 16 vCPUs (Intel Xeon)."]}}